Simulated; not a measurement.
{"formula": "CaSb3", "space_group": "C2/m", "property": "electric field gradients and quadrupole couplings", "method": {"name": "r²SCAN+rVV10", "program": "dft", "known_error": "In our tests on 74 crystals, 83 quadrupole couplings of various elements lay typically 10% from the measured ones, and within 25% four times in five, though small ones can be far off."}, "notes": ["The gradients are for atoms at rest. Vzz is the tensor's principal value of largest size. A coupling is the size of eQVzz/h, for the isotope's tabulated quadrupole moment Q (Stone, IAEA, INDC(NDS)-0833, 2021). A site's number counts its element's sites in the structure's order.", "Spin–orbit coupling is left out, which can move the gradients at and beside Sb. In our tests it moved some heavy elements' by next to nothing, and Bi's in Bi₂Se₃ by over half."], "caution": "Some of these results are doubtful; see the notes after them.", "values": {"sites": {"Ca": {"Vzz_1e21_V_per_m2": 1.59, "asymmetry": 0.56, "isotope": "43Ca", "quadrupole_coupling_size_MHz": 1.56, "highest_NQR_line_MHz": 0.324}, "Sb1": {"Vzz_1e21_V_per_m2": -19.3, "asymmetry": 0.18, "Vzz_axis": "at 52° to its shortest bond (to Sb)", "isotope": "121Sb", "quadrupole_coupling_size_MHz": 253, "highest_NQR_line_MHz": 75.5}, "Sb2": {"Vzz_1e21_V_per_m2": -38.6, "asymmetry": 0.35, "Vzz_axis": "at 84° to its shortest bond (to Sb)", "isotope": "121Sb", "quadrupole_coupling_size_MHz": 507, "highest_NQR_line_MHz": 149}}}, "structure": {"cell": {"a": 9.773, "b": 8.363, "c": 6.271, "beta": 111.25}, "sites": [["Ca", "4i", 0.1613, 0, 0.3149], ["Sb", "4i", 0.4705, 0, 0.7605], ["Sb", "8j", 0.1381, 0.2178, 0.7802]], "relaxed_in": "r²SCAN+rVV10", "starting_structure": "a guess, made by putting other elements into another crystal's structure, and relaxing or resizing it with learned potentials"}, "ground_state": {"method": "r²SCAN+rVV10", "program": "dft", "energy_above_hull_meV_per_atom": 31, "magnetic_order": "none"}, "notes_on_the_results": {"notes": ["By Löwdin's projections, Sb1's p orbital along the axis of Vzz holds 1.23 electrons, and the two across it 0.99 each on average; Sb2's p orbital along the axis of Vzz holds 1.50 electrons, and the two across it 1.03 each on average. These counts move charge from anions to cations, so they compare only between sites with like neighbours, and to about 0.03 electron. In our tests such counts followed large changes of a gradient, but not always those of about 10%.", "At Ca, a coarser mesh of k-points may change the gradient by up to a quarter, or by 0.04 × 10²¹ V/m² where it is small.", "The remaining notes are on the crystal's structure and ground state.", "Another structure of this formula, one built by analogy with a form of CaAs₃, in space group P-1, lies 16 meV per atom below the crystal."]}, "run_times": {"this_property": ["r²SCAN+rVV10 single point with electric field gradients, 2 runs (8 atoms): 16 s (800 k-points) and 26 s (1,755 k-points) on 16 vCPUs (AMD EPYC).", "r²SCAN+rVV10 single point (8 atoms, 384 k-points): 15 s on 16 vCPUs (AMD EPYC).", "Together these used 15 vCPU-minutes."]}}